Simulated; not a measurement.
{"formula": "MgSn4Te5", "space_group": "R-3m", "property": "core-level shift in X-ray photoemission", "of": {"line": "Mg 2p", "reference": "magnesium, in space group 194"}, "method": {"name": "r²SCAN without spin–orbit coupling, with a core electron lifted to the Fermi level on one atom in a supercell of 160 atoms, and the valence electrons relaxed (ΔSCF). Our own script subtracts the reference crystal's result", "program": "VASP 6.6.1", "known_error": "In our tests on 43 lines of metals it missed the measured shifts by 0.3 eV on average, and Pd's and Pt's in intermetallics were about 0.6 too high."}, "notes": ["A positive shift is a higher binding energy than the reference's. The initial-state part is from the level's depth in the ground state, and the screening part is positive where the hole is screened less well than in the reference. Satellites, vibrations and surfaces are left out.", "The level's depth is from the crystal's own cell, and the screening part from two runs of the supercell with the same settings, with the hole and without. There the hole's atom is a species of its own, and the others may have softer PAW files.", "The reference was calculated at its measured structure."], "caution": "The crystal's structure or ground state is in some doubt; see the notes after the results.", "values": {"binding_energy_from_the_fermi_level_eV": 50.99, "binding_energy_shift_eV": 1.49, "initial_state_part_eV": 1.36, "screening_part_eV": 0.13, "counted_from": "the Fermi level", "reference_counted_from": "the Fermi level"}, "structure": {"cell": {"a": 4.434, "c": 54.104}, "sites": [["Mg", "3a", 0, 0, 0], ["Sn", "6c", 0, 0, 0.2007], ["Sn", "6c", 0, 0, 0.3981], ["Te", "3b", 0, 0, 0.5], ["Te", "6c", 0, 0, 0.0985], ["Te", "6c", 0, 0, 0.3037]], "relaxed_in": "r²SCAN+rVV10", "starting_structure": "a calculated one from the Alexandria database"}, "ground_state": {"method": "r²SCAN+rVV10", "program": "our DFT code", "energy_above_hull_meV_per_atom": 26, "magnetic_order": "none"}, "notes_on_the_results": {"notes": ["The remaining notes are on the crystal's structure and ground state.", "The ground state's bands, in r²SCAN+rVV10, touch or overlap only slightly, and that functional can close a real gap."]}, "run_times": {"this_property": ["VASP, r²SCAN ground state with its core levels, 2 runs: 19 s (2 atoms, 5,733 k-points) and 2.3 min (10 atoms, 361 k-points) on 16 vCPUs (AMD EPYC).", "VASP, r²SCAN ΔSCF core-level binding energy from a ground state and a core-hole run, 2 runs: 2.1 min (36 atoms, 48 k-points) and 34 min (160 atoms, 9 k-points) on 16 vCPUs (AMD EPYC).", "Together these used 10 vCPU-hours.", "Its runs, timed or not, include those on its reference."]}}